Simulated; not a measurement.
{"formula": "Ba2AmSbO6", "space_group": "R-3", "property": "electric field gradients and quadrupole couplings", "method": {"name": "r²SCAN", "program": "dft", "known_error": "In our tests on 74 crystals, none a known magnet or with a U, 83 quadrupole couplings lay typically 10% from the measured ones, but small ones can be far off, and in four salts with nearly degenerate d orbitals Fe's Mössbauer splittings were mostly 1.6 to 3 times too large."}, "notes": ["The gradients are for atoms at rest. Vzz is the tensor's principal value of largest size. A coupling is the size of eQVzz/h, for the isotope's tabulated quadrupole moment Q (Stone, IAEA, INDC(NDS)-0833, 2021).", "Spin–orbit coupling is left out, which can move the gradients at and beside Am and Sb. In our tests it moved some heavy elements' by next to nothing, and Bi's in Bi₂Se₃ by over half.", "The gradients are those of the magnetic state, whose order, uneven filling of the orbitals or slight distortion can give a site a gradient or an asymmetry that the structure's symmetry forbids. Where it makes a site's atoms differ, the largest is given. An NQR line leaves out the hyperfine field of that order, which would split it.", "The remaining notes are on the crystal's structure and ground state.", "Nearly all the compounds of Am from which the hull is built are copies of like elements' compounds, so a missing competing phase is likelier than usual.", "A partly filled 5f shell has several states in r²SCAN, and a calculation can end in one that is up to 0.1 eV per atom above the lowest, with another gap and another ranking of the magnetic orders. In our tests against measurement, r²SCAN bound trivalent americium too weakly, by about 0.8 eV for each Am atom, and tetravalent by 0.4. So it can make americium divalent where it really isn't.", "The ground state's moments on americium are the spins alone, without the orbital moments that spin–orbit coupling brings. In trivalent americium, the usual kind, the orbital moment cancels the spin, so americium may really have no moment.", "r²SCAN puts the filled 5f levels of americium too high and the empty ones too low, so the real gap may be much wider than r²SCAN's, as it was by 1.5 to 2 eV in our tests of three dioxides.", "The ground state's two gaps alone don't show whether spin–orbit coupling has inverted the bands.", "With spin–orbit coupling a gap in r²SCAN is usually too narrow, unless the bands are inverted, so it needn't be nearer the real one than the gap without.", "r²SCAN can choose the wrong magnetic order, or give one to a crystal that really has none."], "structure": {"cell": {"a": 6.087, "c": 14.668}, "sites": [["Ba", "6c", 0, 0, 0.2513], ["Am", "3a", 0, 0, 0], ["Sb", "3b", 0, 0, 0.5], ["O", "18f", 0.0266, 0.4715, 0.245]], "relaxed_in": "r²SCAN", "starting_structure": "a guess, made by putting other elements into another crystal's structure, with its cell estimated from like compounds, by learned potentials and a fit to DFT's volumes"}, "values": {"sites": {"Ba": {"Vzz_1e21_V_per_m2": 2.72, "asymmetry": 0.0, "isotope": "137Ba", "quadrupole_coupling_size_MHz": 15.5, "highest_NQR_line_MHz": 7.77}, "Am": {"Vzz_1e21_V_per_m2": null}, "Sb": {"Vzz_1e21_V_per_m2": -0.14, "asymmetry": 0.0, "Vzz_axis": "along c", "isotope": "121Sb", "quadrupole_coupling_size_MHz": 1.84, "highest_NQR_line_MHz": 0.551}, "O": {"Vzz_1e21_V_per_m2": 6.88, "asymmetry": 0.13, "isotope": "17O", "quadrupole_coupling_size_MHz": 4.26, "highest_NQR_line_MHz": 1.27}}}, "ground_state": {"method": "r²SCAN", "program": "dft", "energy_above_hull_meV_per_atom": 0, "magnetic_order": "ferromagnetic"}, "notes_on_the_results": {"notes": ["In 10²¹ V/m², Vzz comes out as +8.86 (asymmetry 0.00) at Am. That isn't given as a value, since the f shell may be partly filled, and this calculation can't be relied on for which of its orbitals are filled.", "By Löwdin's projections, Sb's p orbital along the axis of Vzz holds 0.60 electrons, and the two across it 0.60 each on average. These counts move charge from anions to cations, so they compare only between sites with like neighbours, and to about 0.03 electron. In our tests an imbalance of under 0.2 electron followed the gradient poorly."]}, "run_times": {"this_property": ["r²SCAN single point with electric field gradients (10 atoms, 8×8×8 k-mesh, spin-polarised): 49 s on 16 vCPUs (Intel Xeon).", "r²SCAN single point (10 atoms, 8×8×8 k-mesh, spin-polarised): 18 s on 16 vCPUs (AMD EPYC).", "Together these used 18 vCPU-minutes."]}}